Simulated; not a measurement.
{"formula": "Na2C2O4", "space_group": "P2_1/c", "property": "Seebeck coefficient against doping and temperature", "of": {"carriers": "holes"}, "method": {"name": "Boltzmann equation at a constant relaxation time, on r²SCAN's bands with spin–orbit coupling", "program": "The DFT code and BoltzTraP2 26.3.1", "known_error": "In our only tests with gaps over 1 eV in r²SCAN, on three oxides and TiCoSb, whose gaps reach 2.2 eV, it fell short of all 14 measured coefficients, typically by a third. Our checks add no k-points between the lines that a note describes, so a value can occasionally be off by several times what they show, above all where many bands cross near an edge, as in a supercell."}, "notes": ["Each mass is that of one parabolic band with as many holes and the same conductivity or Seebeck coefficient.", "While one sign of carrier conducts, the coefficient depends on how the relaxation time changes with energy, and not on its length. The second set of values has scattering in proportion to the density of states, which in doped crystals missed measurements by more, nearly always falling short, and sometimes had the wrong sign.", "Doping only moves the Fermi level in the static crystal's bands, which is crude at 10²¹ per cm³. Phonon drag and polarons are left out, and whether the crystal can be so doped or so heated isn't calculated.", "The remaining notes are on the crystal's structure and ground state.", "The gap in r²SCAN is typically 20 to 30% too narrow, by our tests."], "caution": "Some of these results are doubtful; see the notes after them.", "structure": {"cell": {"a": 3.435, "b": 5.245, "c": 10.347, "beta": 92.44}, "sites": [["Na", "4e", 0.2005, 0.0565, 0.1439], ["C", "4e", 0.3851, 0.0429, 0.4361], ["O", "4e", 0.2752, 0.2292, 0.9301], ["O", "4e", 0.3276, 0.6224, 0.8496]], "relaxed_in": "r²SCAN", "starting_structure": "a measured one from the Crystallography Open Database"}, "values": {"net_doping_per_cm3": [1e+18, 1e+19, 1e+20, 1e+21], "seebeck_coefficient_microvolt_per_K": {"300 K": [838, 639, 441, 242], "600 K": [867, 669, 470, 270], "900 K": [881, 683, 484, 284]}, "seebeck_coefficient_with_scattering_by_density_of_states_microvolt_per_K": {"300 K": [839, 641, 443, 248], "600 K": [884, 685, 486, 287], "900 K": [898, 700, 501, 302]}, "seebeck_coefficient_by_axis_microvolt_per_K": {"best conducting": {"300 K": [841, 643, 444, 246], "600 K": [869, 671, 472, 272], "900 K": [882, 684, 485, 285]}, "second": {"300 K": [835, 637, 438, 239], "600 K": [865, 667, 468, 268], "900 K": [880, 681, 483, 282]}, "third": {"300 K": [806, 608, 410, 210], "600 K": [860, 661, 463, 264], "900 K": [899, 701, 502, 305]}}, "conductivity_over_relaxation_time_1e18_per_ohm_m_s": {"300 K": [0.0044, 0.044, 0.44, 4.2], "600 K": [0.0032, 0.032, 0.32, 3.1], "900 K": [0.0024, 0.024, 0.24, 2.4]}, "conductivity_over_relaxation_time_by_axis_1e18_per_ohm_m_s": {"best conducting": {"300 K": [0.0066, 0.066, 0.66, 6.4], "600 K": [0.0049, 0.049, 0.48, 4.7], "900 K": [0.0038, 0.038, 0.38, 3.6]}, "second": {"300 K": [0.0063, 0.063, 0.62, 6.0], "600 K": [0.0044, 0.044, 0.44, 4.3], "900 K": [0.0034, 0.034, 0.34, 3.3]}, "third": {"300 K": [0.00035, 0.0035, 0.035, 0.32], "600 K": [0.00021, 0.0021, 0.021, 0.2], "900 K": [0.00017, 0.0017, 0.016, 0.16]}}, "fermi_level_below_the_valence_band_top_eV": {"300 K": [-0.2, -0.14, -0.08, -0.02], "600 K": [-0.45, -0.33, -0.21, -0.08], "900 K": [-0.7, -0.52, -0.34, -0.16]}, "conductivity_mass_in_electron_masses": {"300 K": [6.4, 6.4, 6.4, 6.7], "600 K": [8.9, 8.9, 8.9, 9.2], "900 K": [12, 12, 12, 12]}, "seebeck_mass_in_electron_masses": {"300 K": [14, 14, 14, 14], "600 K": [9.0, 9.0, 9.0, 8.6], "900 K": [6.7, 6.7, 6.7, 6.4]}, "highest_power_factor_over_relaxation_time_1e10_W_per_m_K2_s": {"300 K": 25, "600 K": 22, "900 K": 19}, "doping_at_that_power_factor_per_cm3": {"300 K": 1e+21, "600 K": 1e+21, "900 K": 1e+21}, "seebeck_coefficient_at_that_power_factor_microvolt_per_K": {"300 K": 242, "600 K": 270, "900 K": 284}, "gap_of_these_bands_eV": 3.86}, "ground_state": {"method": "r²SCAN", "program": "dft", "energy_above_hull_meV_per_atom": 22, "magnetic_order": "none"}, "notes_on_the_results": {"notes": ["The holes are so heavy that they may hop rather than move in bands, which the calculation assumes.", "The bands have a gap of 3.86 eV, against a gap of 3.86 eV without spin–orbit coupling.", "Within 0.3 eV of their top, the valence bands have maxima at the zone-boundary point k = (0.5, 0.5, −0.5) (one valley, shared by 2 bands), at Γ (one valley), at a point near k = (0.26, 0.22, 0.11) (4 valleys, 0.21 eV lower) and at a point near k = (0.47, 0.15, −0.44) (2 valleys, 0.30 eV lower). Here k is in the reciprocal axes of the conventional cell. Valleys with a barrier of under 15 meV between them count as one. Where two bands cross, the interpolation can make the crossing look like a valley.", "The sums count the calculated bands' states within 1.2 eV of the band edges, with BoltzTraP2's limit on the Fermi function's argument (fd._FD_XMAX) set to 60. For the second set, our script finds the mean squared velocity at each energy in bins of 0.005 meV, on up to eight randomly shifted k-meshes.", "BoltzTraP2 interpolated the bands from 782 k-points that symmetry leaves distinct, and misses further points near the edges by about 1 meV. The crystal's lattice planes lie up to 10.3 Å apart, so each k-point near a band edge was put on a line of 12 across the zone, at right angles to those planes. As a check, the sums were repeated with lines of half as many, and with a Fourier series that is smoother from one line to the next, each time with other random shifts. That changes the given tables of Seebeck coefficients and conductivities by 4% or less, with a coefficient's size taken as at least 86 μV/K and at most 500.", "The values without an axis are for grains of all orientations side by side. In so low a symmetry the axes are the conductivity's principal ones, which are found anew at each doping and temperature. It can conduct under 5% as well along the third as it does at best, so the coefficient there is of little use.", "The highest power factor is sought among the dopings of 10¹⁷ to 10²¹ per cm³ that give the coefficient the carriers' own sign, and leave the Fermi level within 0.5 eV of the gap. At 300, 600 and 900 K it is still rising at one of those limits.", "The remaining notes are on the crystal's structure and ground state.", "Learned potentials relaxed some other structures of this formula and put them higher, and DFT didn't calculate them, so one may still be lower."]}, "run_times": {"this_property": ["r²SCAN+SOC single point with band energies, 2 runs (16 atoms, 56 k-points): 16 s (bands at 67 k-points) and 32 s (bands at 235 k-points) on 16 vCPUs (AMD EPYC).", "r²SCAN+SOC single point with band energies, 3 runs (16 atoms, 56 k-points, bands at 174 k-points): 24 to 30 s each on 16 vCPUs, summing to 82 s.", "BoltzTraP2, band interpolation and Boltzmann transport, 3 runs (16 atoms, 10 bands): from 15 s (398 irreducible k-points) to 24 s (782 irreducible k-points) on 4 vCPUs (Intel Xeon), summing to 59 s.", "BoltzTraP2, band interpolation and search for valleys (16 atoms, 10 bands, 266 irreducible k-points): 2 s on 4 vCPUs (AMD EPYC).", "Together these used 39 vCPU-minutes."]}}